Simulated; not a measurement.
{"film": "amorphous In–Zn oxide (In:Zn = 2:1)", "defect": "an oxygen vacancy", "method": "Plane-wave PAW DFT in VASP 6.6.1, with the potentials In_d, Ga_d_GW, Zn, O and H, at 450 eV, in a periodic amorphous cell of about 72 metal atoms, made self-consistent at the one k-point (¼, ¼, ¼). Each run begins with a rough one in PBEsol, which in a charged cell gives a BRMIX warning, as it starts from neutral atoms. Every run is a single point at a structure that r²SCAN relaxed in our DFT code, in a cell that a learned potential had quenched. A defect's structure is a minimum from a search about one site. It needn't be the lowest there, nor its charge the stable one. The cell has one defect for about 100 O, and a uniform background cancels any charge. Its O are matched to the perfect film's by the least movement, which also names any vacant site, and a distance from the defect is from the nearest of that site and its H. r²SCAN and LAK are meta-GGAs, and HSE06 is a screened hybrid. A shift is a core electron's binding energy, as XPS sees it, less its element's mean in the perfect cell. An initial-state shift has no hole, and is that of the depth of r²SCAN's 1s level, for the metals too. A shift with the hole comes from the cost in total energy of taking an electron from one atom's O 1s, In 3d, Ga 2p or Zn 2p shell and out of the cell, while the valence electrons relax, without spin, and the atoms and the other core electrons are held. That cost less the 1s level's depth is set against its mean over eight O, or two atoms of that metal, drawn at random from the perfect cell, and the difference is added to the initial-state shift. A defect's cell is aligned with the perfect one on the levels of the half of the atoms that lie furthest from the defect. The atoms described are any hydroxyl's O, the nearest metal to any H on metal and, where electrons are trapped, the nearby metal or pair of metals whose spheres gain most s electrons in r²SCAN. Beside an H, those must also match the metals that hold the electrons in our DFT code. If that leaves no O or no metal, the most changed one is added, which is that within 4 Å whose 1s level the defect moves most, up or down. In, Ga and Zn count as bonded to O within 2.65, 2.35 and 2.5 Å, and to H within 2.45, 2.2 and 2.25, and H to O within 1.3.", "film's_making": "The film is modelled by 8 cubic, periodic and stoichiometric cells of 168 atoms, with no surface and no hydrogen of their own. A learned potential cooled each from a melt, at 30 K/ps from 1,900 to 700 K, at no pressure. Most compositions were cooled more slowly, but those like this one then tend to crystallise. r²SCAN relaxed the cells to zero pressure, though a cube keeps a shear stress of about 1 GPa, and aged them: it put a vacancy (neutral, and +2) or a proton at each O, or a hydride beside each metal atom, relaxed, undid that and relaxed again, and kept any form that was over 0.04 eV lower with no O–O or metal–metal bond. A wider search can still find lower ones. A sputtered or ALD film isn't made so, and its structure may differ.", "known_errors": "An initial-state shift can have the wrong sign beside a defect: in our first 450 or so defects, r²SCAN's hole added 0.4 to 1.0 eV at a hydroxyl, and took 0.3 to 1.0 eV from a metal with trapped electrons, 0.2 ± 0.1 from a hydride's metal and 0.1 ± 0.2 from an O beside a vacancy. Beside a charged defect that was alone, with no free carriers, the shifts would be roughly 0.2 eV higher for each positive charge and lower for each negative one, which can be 100% of them, and that isn't added. The few drawn atoms leave the zero of the shifts with a hole unsure by about 0.04 eV, or 8% of a shift of 0.5 eV. In five defects' cells, a cutoff of 600 eV or four k-points moved r²SCAN's shifts by at most 0.01 eV, or 2% of their mean size. Between gases, such shifts were within about 5% of those of PySCF with all electrons, though each metal had only two or three gases. No larger cell was tried, and no second code has repeated a film.", "lab_check": "Against hydroxyls' measured O 1s shifts in eight crystalline hydroxides and oxyhydroxides, r²SCAN's were 14% (0.16 eV) off on average, mostly too small, which passes our bar of 25%. LAK's and HSE06's were 12% off. In amorphous InGaZnO₄, ZnGa₂O₄ and ZnAl₂O₄, seven separations of O 1s from a metal's line, less the same in that metal's own oxide, were 92% (0.23 eV) off in r²SCAN, which misses that bar, though the sources themselves scatter by 0.1 to 0.3 eV. The shifts of metal–metal bonds in GaSe and InSe had the right sign and were 33% too small, but are too few for a test. No shift at a vacancy or a hydride was checked.", "series": "XPS shifts: oxygen vacancies in amorphous In–Zn oxide (In:Zn = 2:1)", "cell": {"name": "cell 5, site 96", "atoms_with_no_defect": "In48 Zn24 O96", "side_Å": 12.98, "film's_density_g/cm³": 6.48}, "charge": "+2", "metals_about_the_vacant_site_in_the_perfect_film": "In4", "atoms_within_4_Å_of_the_defect_or_described_below,_by_their_numbers_in_this_cell,_xyz_in_Å": "the vacant site: 0.00 0.00 0.00; In 24: 0.13 0.83 2.19; O 113: -1.78 0.60 1.50; In 20: -2.25 -0.84 -0.10; In 32: -0.40 1.71 -1.74; O 99: 2.09 0.74 1.39; O 110: 0.91 -1.32 2.25; O 166: -2.31 1.13 -1.01; In 43: 2.33 -1.39 0.63; O 77: -1.26 -2.41 0.90; O 98: 0.59 0.21 -2.86; O 82: 0.80 2.82 -0.58; O 129: 1.26 -2.60 -0.90; O 115: -1.69 -1.85 -1.98; Zn 56: -0.57 -3.18 -0.95; O 105: 3.25 -0.65 -1.18; In 10: 2.03 -1.55 -2.64; O 160: 0.59 2.88 2.56; Zn 57: -0.80 -1.18 -3.71", "atoms": [{"line": "O 1s of atom 160", "is": "the most changed O within 4 Å", "neighbours_(and_how_many_O_each_metal_has)": "Zn at 1.95 Å (4 O), Zn at 1.99 Å (4 O), In at 2.14 Å (5 O), In at 2.52 Å (6 O)", "from_the_defect_Å": 3.9, "in_the_perfect_film": "Zn at 1.91 Å (4 O), Zn at 1.93 Å (4 O), In at 2.10 Å (6 O)", "moved_from_there_Å": 0.93, "initial-state_shift_in_r²SCAN_eV": 0.21, "of_which_the_change_from_the_perfect_film_eV": 0.57, "shift_with_the_hole_eV": {"r²SCAN": 0.16, "LAK": 0.15, "HSE06": 0.14}}, {"line": "In 3d of atom 32", "is": "the most changed metal within 4 Å", "neighbours": "O at 2.01, 2.10, 2.11 and 2.13 Å; nearest metal In at 3.19 Å", "from_the_defect_Å": 2.47, "in_the_perfect_film": "O at 2.04, 2.11, 2.15, 2.21 and 2.26 Å; nearest metal In at 3.24 Å", "moved_from_there_Å": 0.36, "initial-state_shift_in_r²SCAN_eV": 0.66, "of_which_the_change_from_the_perfect_film_eV": 0.64, "shift_with_the_hole_eV": {"r²SCAN": 0.68, "LAK": 0.67, "HSE06": 0.72}}], "other_atoms_within_4_Å": {"columns": "the atom (and its neighbours), its distance from the defect in Å, its initial-state shift in r²SCAN, and the change in that from the perfect film, in eV", "rows": ["In 24 (5 O, was 6 O) 2.35 0.02 0.40", "O 113 (In3, was In3Zn) 2.40 0.05 0.38", "In 20 (5 O, was 6 O) 2.41 0.46 0.62", "O 99 (In3, was In4) 2.61 -0.53 0.06", "O 110 (In4) 2.76 0.08 0.35", "O 166 (In4) 2.76 0.62 0.44", "In 43 (6 O) 2.78 0.27 0.07", "O 77 (In3Zn) 2.87 0.18 0.28", "O 98 (In3Zn) 2.92 0.60 0.31", "O 82 (InZn2) 2.99 0.16 0.44", "O 129 (In3Zn) 3.03 0.17 0.17", "O 115 (InZn3) 3.19 0.39 0.21", "Zn 56 (4 O) 3.37 0.02 0.17", "O 105 (In3Zn) 3.52 0.39 0.02", "In 10 (6 O) 3.68 0.07 0.09", "Zn 57 (5 O) 3.98 0.10 0.01"]}, "initial-state_shifts_in_r²SCAN_of_the_cell's_95_O": {"mean_change_from_the_perfect_film_of_the_11_within_4_Å_eV": 0.29, "greatest_eV": {"here": 0.64, "at_the_same_sites_in_the_perfect_film": 0.73}, "number_over_+0.8_eV": {"here": 0, "at_the_same_sites_in_the_perfect_film": 0}}, "rough_addition_to_the_shifts_beside_the_defect_if_it_were_alone,_with_no_background_or_free_carriers,_as_a_point_charge_in_the_film's_calculated_static_permittivity_eV": 0.36, "mean_seconds_for_one_hole_on_16_vCPUs,_with_the_last_two_starting_from_r²SCAN's_orbitals": {"the start in PBEsol": 176, "r²SCAN": 436, "LAK": 439, "HSE06": 1726}, "run_times": ["r²SCAN ground state, with core levels and field gradients, in VASP, 2 runs (167 to 168 atoms): 785 to 800 s each on 16 vCPUs (AMD EPYC, Intel Xeon).", "single points with a core hole in r²SCAN, then LAK, then HSE06, in VASP, 2 runs (167 atoms): 2,706 to 2,852 s each on 16 vCPUs (Intel Xeon).", "LAK ground state, with core levels and field gradients, in VASP (167 atoms): 821 s on 16 vCPUs (Intel Xeon).", "HSE06 ground state, with core levels and field gradients, in VASP (167 atoms): 2,917 s on 16 vCPUs (AMD EPYC)."]}